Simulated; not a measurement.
{"formula": "K3CeAc2S6", "space_group": "C2/m", "property": "refractive index and optical absorption", "method": {"name": "r²SCAN+rVV10 by independent particles, moved to HSE06's gap, without excitons, local fields, phonons or spin–orbit coupling", "program": "dft", "known_error": "We have no test on magnets, and in our tests on 54 other crystals with direct gaps over 1.2 eV, it missed the refractive index measured below the gap by 3% on average."}, "notes": ["Spin–orbit coupling, which is left out, splits a partly filled f shell, and may change the gap and this spectrum markedly.", "The onsets share the error of HSE06's gap. We have no test on such magnets, and in our tests on 44 magnetic insulators of 3d metals HSE06 missed the measured gap by 0.7 eV on average.", "Coordinates of k are in the reciprocal axes of the conventional cell.", "The remaining notes are on the crystal's structure and ground state.", "r²SCAN leaves the 4f electron of trivalent Ce at the Fermi level, which can make an insulator a metal. A partly filled 4f shell has several states in r²SCAN, and a calculation can end in one that is up to 0.1 eV per atom above the lowest.", "r²SCAN+rVV10 can choose the wrong magnetic order, or give one to a crystal that really has none."], "caution": "Some of these results are doubtful; see the notes after them.", "values": {"refractive_index_at_long_wavelengths": 1.96, "electronic_permittivity": 3.82, "refractive_index_at_589_nm": 2.0, "refractive_index_at_589_nm_by_polarisation": {"perpendicular to the ab plane": 1.94, "along b": 2.03, "along a": 2.03}, "birefringence_at_long_wavelengths": 0.084, "birefringence_at_589_nm": 0.095, "abbe_number": 29, "onset_of_direct_absorption_at_1_per_μm_eV": 3.25, "onset_above_band_gap_eV": 0.02, "onset_of_direct_absorption_at_10_per_μm_eV": 5.45, "direct_absorption_at_589_nm_per_μm": 0, "efficiency_of_an_ideal_solar_cell_0.5_μm_thick_by_direct_absorption_percent": 1.2}, "structure": {"cell": {"a": 7.529, "b": 13.043, "c": 7.698, "beta": 109.04}, "sites": [["K", "2a", 0, 0, 0], ["K", "4g", 0, 0.3335, 0], ["Ce", "2d", 0, 0.5, 0.5], ["Ac", "4h", 0, 0.1667, 0.5], ["S", "4i", 0.2485, 0, 0.7148], ["S", "8j", 0.2336, 0.3383, 0.7158]], "relaxed_in": "r²SCAN+rVV10", "starting_structure": "a calculated one from the Alexandria database"}, "ground_state": {"method": "r²SCAN+rVV10", "program": "dft", "energy_above_hull_meV_per_atom": 4, "magnetic_order": "ferromagnetic", "kind_of_order_is_decided_in_this_method": false}, "notes_on_the_results": {"notes": ["Every transition is moved up by 2.17 eV, which makes the least direct gap 3.23 eV, as in HSE06. That is also its band gap.", "The transition across r²SCAN+rVV10's least direct gap, at the zone-boundary point k = (0, 1, 0), is weak: its Kane energy 2|p|²/m is 0.01 eV, as a mean over polarisations. That is summed over the 2 transitions within about 0.03 eV of the lowest. The first transition at that point whose mean Kane energy is 1 eV or more lies 2.20 eV higher.", "Some polarisation reaches 1 per μm at 3.24 eV, but from 3.34 to 5.36 eV none does, and only at 5.37 eV do they all. The first polarisation lies along a and the last at 31° from a, 30° apart. In between, the strongest absorption falls back to 0.16 per μm, at 5.29 eV.", "Up to 10 eV, the mean ε₂, smoothed by 0.1 eV, has peaks of 4.3 at 6.5 eV and 7.0 at 8.9 eV.", "The shift exceeds the gap that it corrects, so the strength of the absorption near the edge is uncertain. Where that absorption is strong, the index is uncertain too, even at long wavelengths. In a magnet one shift for all transitions is crude, and those within an ion's own shell, which colour many such crystals, are missing. r²SCAN+rVV10 misplaces the f levels of Ce, so the transitions from or to them are unreliable.", "A weaker band lies below the main absorption, and the onset at 1 per μm may be either's.", "The remaining notes are on the crystal's structure and ground state.", "The magnetic order is undecided, since the lowest states are too close to rank with confidence. The spins lie 7.5 Å or more apart and hardly couple, so they would be paramagnetic at all but the lowest temperatures.", "Beside the open 4f shell of trivalent Ce, the gap in r²SCAN+rVV10 usually opens at the 4f levels, and one of this size was typically a third of HSE06's in our tests."]}, "run_times": {"this_property": ["HSE06 single point with band energies (12 atoms, 3×3×3 k-mesh, bands at 6 k-points, spin-polarised): 6.9 min on 32 vCPUs (Intel Xeon).", "r²SCAN+rVV10 single point with independent-particle optics, 2 runs (12 atoms, 120 k-points, spin-polarised): 1.8 min (1 k-point for the optics, 56 empty bands) and 21 min (99 empty bands, k·p interpolation between the k-points) on 16 vCPUs (Intel Xeon).", "Together these used 9.9 vCPU-hours."]}}